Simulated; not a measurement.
{"material": "amorphous SiO₂/largely crystalline HfO₂ with an oxide layer of 75% B and 25% Ba", "family": "dipole layers between amorphous silica and largely crystalline hafnia", "design": {"dopant": "B", "codopant": "Ba", "share": 25}, "added_cations_1e14_per_cm2": {"B": 5.44, "Ba": 1.81}, "method": "Learned potentials made this structure. NEP89 quenched the two films, and PET-MAD relaxed them, and then, with every mass set to 25 u, melted the middle of the stack at 5000 K, held it at 3200 K for 4.5 ps, cooled it to 1400 K in 9 ps and then to 100 K, and relaxed it. r²SCAN at 500 eV (PAW, Γ point, dipole correction) then relaxed it for up to 12 steps, towards 0.12 eV/Å. Atoms tagged 0 stayed where the potentials put them, and those tagged 2 moved as one body. The undoped stacks' and crystalline oxides' values were calculated beforehand in the DFT code, with the same PAW files. A threshold shift is the vacuum step of a blank, which is the same stack with a layer of HfO₂, less this stack's.", "check_against_measurements": "This method missed its check: for six elements, differences between mean shifts were 0.32 V off, where 0.25 was allowed and predicting no change gives 0.44. That supports a large change's direction, and not its size. The other quantities are unchecked. No measured shift was compared for B. No measured shift was compared for Ba.", "limits": "There is no silicon channel, gate metal or fixed charge, and the layer was put at the interface by hand. The potentials have no explicit long-range electrostatics. PET-MAD's energies favour large dipoles more than r²SCAN's do, so it probably exaggerates differences between layers. The slab's free faces can set its gap. The melt's height is fixed by an assumed volume for each oxide, which the added thickness mostly repeats.", "note": "This is one small glass. Its step scatters from glass to glass by 0.6 to 1.2 V, depending on the layer, so only the mean of many is a prediction. A state's shares are as the DFT code divides it among the atoms, and another division would give other shares.", "zero_of_the_shifts": "The blank only adds HfO₂ to HfO₂, which should shift nothing, yet its vacuum step lies 0.26 ± 0.05 V from that of the stack with no layer, for an unknown cause. So the zero of these shifts is unsure by about that much, and those from the blank were mostly more negative than the measured ones.", "threshold_shift_of_all_cells_V": {"mean": -0.662, "standard_error": 0.083, "cells": 128, "mean_from_the_stack_with_no_layer": -0.397}, "r2SCAN": {"vacuum_step_hafnia_less_silica_eV": 0.134, "slab_gap_eV": 3.578, "highest_filled_state_shares": {"O": 0.95, "Si": 0.0, "Hf": 0.05, "B": 0.0, "Ba": 0.0}, "lowest_empty_state_shares": {"O": 0.63, "Si": 0.15, "Hf": 0.02, "B": 0.01, "Ba": 0.19}, "threshold_shift_V": -1.15, "largest_force_left_eV_per_angstrom": 0.102, "dopants": {"B": {"effective_coordination_number": 2.94, "oxygen_bond_angstrom": 1.372, "share_of_its_oxygens_on_Si": 0.24, "share_of_its_oxygens_on_Hf": 0.71}, "Ba": {"effective_coordination_number": 4.61, "oxygen_bond_angstrom": 2.684, "share_of_its_oxygens_on_Si": 0.45, "share_of_its_oxygens_on_Hf": 0.55}}, "Si_O_Si_bridges": 42, "oxygens_on_one_Si": 12, "O_O_bonds": 0}, "structure_from_the_learned_potentials": {"cell_angstrom": [10.5, 10.5, 29.0], "elements": "O Si O O O Si Si Si Si O O Si O O O O Si O O O O O O Si O Si O O O O O Si O O O O Si O O Si O O Si O Si Si O O O Si Si Si Si O Si Si O Si O O O Si Si O O O O O O O O O O Hf O O O Hf Hf Hf O O O Hf O O O O Hf Hf Hf Hf O Hf Hf O O O O O Hf Hf O O O Hf Hf Hf O O O O O O O Hf O O O O O O O Hf O O Hf Hf Hf O O Hf O O O O Hf O O O O O O Hf O B O O Ba O O O O O O O B B B B B Ba O", "tags": "1001110111111100000110001101011101111010101110000101000111010000011100012222111221212111111121221122212122212222111211122112121221112211221122121111111111111111111", "positions_angstrom": [[4.125, 0.943, 12.513], [4.524, 10.298, 5.893], [1.972, 4.996, 6.439], [3.724, 0.048, 10.076], [1.874, 4.499, 10.697], [0.137, 5.331, 20.097], [3.104, 3.962, 7.009], [9.94, 6.301, 13.622], [6.194, 7.764, 10.195], [1.088, 9.08, 9.786], [6.446, 5.81, 13.013], [8.217, 8.923, 13.509], [8.938, 9.178, 20.179], [7.415, 4.304, 11.021], [4.598, 0.019, 7.531], [3.506, 0.895, 5.229], [0.924, 6.164, 6.904], [7.426, 4.479, 6.286], [9.435, 8.549, 8.603], [10.491, 6.841, 10.674], [7.34, 8.71, 10.819], [1.912, 10.171, 6.834], [0.801, 6.593, 8.473], [9.848, 1.529, 6.237], [6.71, 8.347, 13.547], [6.311, 6.895, 14.222], [3.828, 8.836, 5.669], [8.921, 5.114, 13.144], [4.62, 3.964, 6.342], [0.78, 5.779, 12.784], [4.427, 5.113, 10.738], [0.223, 7.839, 9.34], [3.237, 8.404, 8.187], [6.18, 0.752, 10.902], [3.685, 5.76, 13.105], [2.545, 6.968, 11.183], [4.564, 1.152, 10.962], [7.57, 10.186, 7.486], [7.041, 3.34, 13.607], [2.565, 8.672, 6.713], [8.312, 10.229, 12.47], [9.697, 3.078, 6.644], [7.45, 4.586, 12.656], [5.114, 7.488, 11.382], [3.999, 6.374, 11.656], [2.15, 1.126, 6.112], [9.974, 0.565, 7.55], [9.91, 5.659, 6.52], [6.497, 2.114, 6.873], [3.378, 4.109, 10.042], [7.138, 0.727, 6.302], [7.539, 10.306, 10.992], [8.919, 4.444, 6.992], [8.658, 4.427, 8.61], [4.135, 9.626, 8.816], [7.277, 4.848, 9.464], [5.466, 8.753, 9.169], [1.256, 5.955, 11.238], [6.092, 4.233, 8.488], [8.685, 9.435, 14.959], [2.488, 2.455, 7.008], [8.942, 10.105, 8.368], [6.124, 3.7, 6.945], [1.508, 7.546, 6.23], [8.492, 1.073, 5.458], [6.92, 6.446, 9.591], [8.619, 0.265, 9.861], [9.373, 7.789, 13.135], [3.309, 4.565, 8.474], [6.03, 0.002, 5.357], [0.724, 1.404, 5.38], [3.976, 2.597, 10.414], [3.657, 2.881, 21.953], [5.407, 3.998, 22.234], [0.16, 5.408, 21.752], [5.4, 5.368, 23.703], [1.175, 8.532, 17.266], [9.235, 4.077, 17.576], [6.985, 5.616, 19.513], [7.16, 1.415, 23.343], [7.158, 0.158, 21.761], [5.626, 0.962, 18.638], [1.906, 0.118, 23.715], [1.621, 6.688, 16.448], [7.155, 8.132, 21.944], [6.466, 9.34, 17.346], [9.992, 0.638, 15.927], [6.99, 7.573, 19.222], [5.212, 0.247, 16.618], [5.3, 2.953, 18.42], [7.179, 9.846, 19.352], [0.138, 8.724, 19.144], [3.646, 5.408, 21.752], [7.612, 7.609, 17.207], [8.911, 3.996, 22.237], [8.904, 5.371, 23.704], [9.121, 4.646, 19.961], [0.298, 6.714, 19.357], [8.913, 0.119, 23.713], [5.408, 0.119, 23.717], [5.405, 9.249, 22.244], [3.65, 10.496, 19.582], [3.654, 0.157, 21.76], [5.303, 2.285, 16.351], [0.16, 2.881, 21.954], [3.651, 6.66, 23.337], [1.908, 3.999, 22.24], [1.882, 3.161, 18.306], [0.159, 0.159, 21.756], [0.154, 8.133, 21.947], [5.411, 2.561, 23.763], [1.9, 7.812, 23.767], [5.751, 3.996, 20.061], [7.217, 3.393, 17.63], [8.256, 5.794, 17.889], [3.659, 1.412, 23.343], [10.448, 6.243, 15.141], [0.254, 0.273, 18.53], [9.042, 3.478, 15.728], [1.91, 2.561, 23.771], [5.405, 7.809, 23.765], [2.84, 5.398, 15.268], [7.384, 6.715, 15.393], [7.152, 6.662, 23.333], [5.302, 9.465, 20.134], [7.15, 5.407, 21.748], [7.154, 2.801, 15.559], [8.906, 9.249, 22.24], [0.16, 1.41, 23.344], [0.734, 4.712, 17.276], [1.389, 4.292, 19.995], [1.315, 0.062, 16.69], [7.162, 2.882, 21.95], [8.901, 7.811, 23.764], [8.433, 0.914, 18.849], [2.009, 9.369, 20.007], [1.903, 9.249, 22.241], [3.653, 8.132, 21.953], [3.275, 1.981, 19.22], [5.458, 5.651, 18.072], [1.904, 5.369, 23.714], [8.909, 2.562, 23.77], [10.206, 2.524, 18.522], [0.153, 6.663, 23.337], [3.436, 10.291, 17.446], [8.795, 0.18, 15.559], [3.403, 9.306, 13.299], [3.646, 4.187, 17.919], [0.995, 9.679, 11.998], [7.604, 0.901, 15.668], [3.191, 6.509, 17.699], [1.819, 2.022, 16.674], [4.853, 0.078, 14.648], [1.842, 10.143, 14.795], [2.335, 7.816, 14.85], [4.83, 6.778, 14.877], [9.726, 1.209, 18.665], [2.565, 9.044, 14.419], [4.1, 5.542, 17.895], [4.184, 10.455, 13.5], [3.722, 6.037, 14.455], [1.005, 3.56, 14.705], [9.134, 8.6, 17.709]]}, "structure_after_r2SCAN": {"cell_angstrom": [10.5, 10.5, 29.0], "elements": "O Si O O O Si Si Si Si O O Si O O O O Si O O O O O O Si O Si O O O O O Si O O O O Si O O Si O O Si O Si Si O O O Si Si Si Si O Si Si O Si O O O Si Si O O O O O O O O O O Hf O O O Hf Hf Hf O O O Hf O O O O Hf Hf Hf Hf O Hf Hf O O O O O Hf Hf O O O Hf Hf Hf O O O O O O O Hf O O O O O O O Hf O O Hf Hf Hf O O Hf O O O O Hf O O O O O O Hf O B O O Ba O O O O O O O B B B B B Ba O", "tags": "1001110111111100000110001101011101111010101110000101000111010000011100012222111221212111111121221122212122212222111211122112121221112211221122121111111111111111111", "positions_angstrom": [[4.196, 1.098, 12.461], [4.524, 10.298, 5.893], [1.972, 4.996, 6.439], [3.735, 0.065, 10.071], [1.898, 4.575, 10.738], [0.458, 5.781, 19.937], [3.104, 3.962, 7.009], [10.016, 6.553, 13.622], [6.247, 7.822, 10.147], [1.109, 9.113, 9.734], [6.53, 5.998, 12.963], [8.276, 9.133, 13.488], [9.241, 9.656, 20.019], [7.47, 4.436, 10.998], [4.598, 0.019, 7.531], [3.506, 0.895, 5.229], [0.924, 6.164, 6.904], [7.426, 4.479, 6.286], [9.435, 8.549, 8.603], [10.529, 6.892, 10.674], [7.375, 8.792, 10.768], [1.912, 10.171, 6.834], [0.801, 6.593, 8.473], [9.848, 1.529, 6.237], [6.773, 8.544, 13.478], [6.412, 7.094, 14.17], [3.828, 8.836, 5.669], [9.021, 5.386, 13.053], [4.62, 3.964, 6.342], [0.884, 6.014, 12.821], [4.453, 5.148, 10.723], [0.237, 7.864, 9.332], [3.237, 8.404, 8.187], [6.191, 0.819, 10.804], [3.768, 5.87, 13.09], [2.614, 7.04, 11.136], [4.585, 1.214, 10.902], [7.57, 10.186, 7.486], [7.224, 3.552, 13.556], [2.565, 8.672, 6.713], [8.316, 10.405, 12.422], [9.697, 3.078, 6.644], [7.561, 4.804, 12.609], [5.17, 7.541, 11.322], [4.063, 6.436, 11.625], [2.15, 1.126, 6.112], [9.974, 0.565, 7.55], [9.91, 5.659, 6.52], [6.497, 2.114, 6.873], [3.382, 4.157, 10.047], [7.138, 0.727, 6.302], [7.556, 10.392, 10.952], [8.919, 4.444, 6.992], [8.658, 4.427, 8.61], [4.135, 9.626, 8.816], [7.285, 4.9, 9.436], [5.488, 8.784, 9.122], [1.309, 6.056, 11.258], [6.092, 4.233, 8.488], [8.68, 9.655, 14.963], [2.488, 2.455, 7.008], [8.942, 10.105, 8.368], [6.124, 3.7, 6.945], [1.508, 7.546, 6.23], [8.492, 1.073, 5.458], [6.947, 6.505, 9.506], [8.635, 0.324, 9.817], [9.469, 8.044, 13.098], [3.309, 4.565, 8.474], [6.03, 0.002, 5.357], [0.724, 1.404, 5.38], [3.947, 2.632, 10.352], [3.963, 3.388, 21.789], [5.713, 4.505, 22.07], [0.466, 5.915, 21.588], [5.706, 5.876, 23.539], [1.472, 8.937, 17.16], [9.466, 4.488, 17.504], [7.215, 6.114, 19.36], [7.466, 1.922, 23.18], [7.464, 0.665, 21.598], [5.893, 1.372, 18.516], [2.212, 0.626, 23.552], [1.763, 7.021, 16.433], [7.46, 8.639, 21.781], [6.748, 9.742, 17.211], [10.262, 0.833, 15.621], [7.326, 8.058, 19.047], [5.49, 0.639, 16.51], [5.546, 3.365, 18.32], [7.462, 10.263, 19.2], [0.437, 9.167, 19.039], [3.951, 5.916, 21.588], [7.936, 8.05, 17.02], [9.216, 4.504, 22.073], [9.21, 5.878, 23.54], [9.451, 5.088, 19.802], [0.625, 7.142, 19.146], [9.218, 0.626, 23.55], [5.713, 0.626, 23.553], [5.71, 9.756, 22.08], [3.949, 10.926, 19.449], [3.96, 0.664, 21.596], [5.546, 2.671, 16.249], [0.465, 3.389, 21.791], [3.956, 7.167, 23.174], [2.214, 4.506, 22.077], [2.154, 3.558, 18.177], [0.465, 0.666, 21.592], [0.459, 8.64, 21.784], [5.717, 3.069, 23.599], [2.206, 8.319, 23.603], [6.021, 4.455, 19.912], [7.454, 3.827, 17.54], [8.498, 6.226, 17.756], [3.964, 1.919, 23.18], [10.506, 6.558, 15.14], [0.525, 0.681, 18.322], [9.301, 3.814, 15.667], [2.216, 3.068, 23.607], [5.711, 8.316, 23.602], [2.922, 5.67, 15.26], [7.522, 6.943, 15.301], [7.458, 7.169, 23.169], [5.59, 9.89, 19.98], [7.456, 5.915, 21.584], [7.42, 3.146, 15.516], [9.211, 9.757, 22.076], [0.465, 1.917, 23.18], [0.966, 5.095, 17.191], [1.714, 4.747, 19.844], [1.612, 0.403, 16.537], [7.467, 3.39, 21.786], [9.206, 8.318, 23.6], [8.705, 1.325, 18.609], [2.296, 9.835, 19.86], [2.209, 9.757, 22.077], [3.959, 8.639, 21.79], [3.563, 2.412, 19.078], [5.671, 6.176, 17.996], [2.21, 5.877, 23.55], [9.214, 3.069, 23.606], [10.487, 2.931, 18.411], [0.459, 7.17, 23.173], [3.702, 10.697, 17.313], [8.997, 0.451, 15.445], [3.734, 9.412, 13.282], [3.923, 4.612, 17.786], [1.232, 9.664, 11.99], [7.867, 1.249, 15.606], [3.384, 6.916, 17.592], [2.063, 2.394, 16.554], [5.116, 0.355, 14.556], [2.195, 10.444, 14.659], [2.397, 8.06, 14.716], [4.929, 6.974, 14.81], [10.002, 1.618, 18.482], [2.812, 9.259, 14.341], [4.329, 5.983, 17.794], [4.398, 10.635, 13.459], [3.82, 6.232, 14.424], [1.196, 3.831, 14.619], [9.462, 8.999, 17.558]]}, "run_times": ["melt and quench of 2 cells with the learned potential PET-MAD, 64 runs (163 atoms): 2,264 to 5,945 s each on 4 vCPUs (AMD EPYC, Intel Xeon).", "r²SCAN relaxation, 128 runs (163 atoms): 100 to 1,123 s each on 16 vCPUs (AMD EPYC, Intel Xeon).", "HSE06 single point, 4 runs (163 atoms): 363 to 443 s each on 16 vCPUs (AMD EPYC)."]}